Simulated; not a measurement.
{"formula": "ZrCo4Pt", "space_group": "F-43m", "property": "band gap", "method": {"name": "HSE06, without phonons or spin–orbit coupling", "program": "dft", "known_error": "In our tests HSE06 closed several narrow gaps, of up to 0.3 eV, and an optical one of 0.75 eV. A zero can also be false where the real crystal has a lower symmetry."}, "notes": ["The remaining notes are on the crystal's structure and ground state.", "r²SCAN puts the magnetic metals Cr, Fe and Co too low in energy beside many of their compounds, so one that has been made can seem unstable, most of all where that element is among its competing phases.", "r²SCAN can give a metal moments that are too large, or that the real one lacks, and can choose the wrong order."], "values": {"band_gap_eV": 0.0}, "structure": {"cell": {"a": 6.797}, "sites": [["Zr", "4a", 0, 0, 0], ["Co", "16e", 0.6246, 0.6246, 0.6246], ["Pt", "4c", 0.25, 0.25, 0.25]], "relaxed_in": "r²SCAN", "starting_structure": "a calculated one from the Alexandria database"}, "ground_state": {"method": "r²SCAN", "program": "dft", "energy_above_hull_meV_per_atom": 80, "band_gap_eV": 0.0, "band_gap_with_spin_orbit_eV": 0.0, "magnetic_order": "ferromagnetic"}, "notes_on_the_results": {"notes": ["Neither spin has a gap at the Fermi level in HSE06."]}, "run_times": {"this_property": ["HSE06 single point with band energies (6 atoms, 6×6×6 k-mesh, bands at 8 k-points, spin-polarised): 39 s on 16 vCPUs (AMD EPYC).", "HSE06 single point (6 atoms, 6×6×6 k-mesh, spin-polarised): 24 s on 16 vCPUs (AMD EPYC).", "Together these used 17 vCPU-minutes."]}}